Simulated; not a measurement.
{"formula": "Ge5Si11", "space_group": "Cm", "property": "point defect", "of": {"defect": "Ga on Ge's site", "site": ["Ge", "2a", 0.8702, 0, 0.0582]}, "method": {"name": "r²SCAN supercell at one k-point, searched from several starting structures in PBEsol, corrected for its size, and set against HSE06's band edges", "program": "VASP 6.6.1, with our DFT code for the band edges and the permittivity, and pydefect 0.10.1 for the correction", "known_error": "Twenty-four acceptors' levels were 0.26 eV from measured ones on average, and mostly too deep; formation energies were 0.5 eV off for Schottky and Frenkel pairs, nearly all in halides, and a like calculation of neutral oxygen vacancies was 0.8 eV off."}, "notes": ["Only the nearest neighbours are listed, so longer bonds may be left out."], "values": {"host_band_gap_eV": 1.05, "stable_charges": [0, -1], "transition_levels": [{"charges": "0/-1", "above_valence_band_eV": 0.02, "below_conduction_band_eV": 1.03, "kind": "shallow acceptor"}], "formation_energy_with_fermi_level_at_valence_band_top_eV": {"0": 0.7, "-1": 0.72}, "formation_energy_with_fermi_level_in_mid_gap_eV": 0.2, "growth_for_these_energies": {"favours_the_defect": "most", "chemical_potentials_from_elements_at_0_K_eV": {"Ga": 0.0, "Ge": 0.0}, "in_equilibrium_with": ["the phases into which the crystal would decompose, in its place", "elemental Ga", "elemental Ge"]}}, "structure": {"cell": {"a": 27.809, "b": 3.895, "c": 13.492, "beta": 113.83}, "sites": [["Ge", "2a", 0, 0, 0], ["Ge", "2a", 0.028, 0, 0.3565], ["Ge", "2a", 0.1241, 0, 0.4375], ["Ge", "2a", 0.4036, 0, 0.1725], ["Ge", "2a", 0.528, 0, 0.6073], ["Ge", "2a", 0.6534, 0, 0.0443], ["Ge", "2a", 0.7478, 0, 0.6263], ["Ge", "2a", 0.7795, 0, 0.4808], ["Ge", "2a", 0.8702, 0, 0.0582], ["Ge", "2a", 0.9038, 0, 0.9169], ["Si", "2a", 0.0295, 0, 0.8557], ["Si", "2a", 0.1222, 0, 0.9321], ["Si", "2a", 0.1537, 0, 0.7935], ["Si", "2a", 0.1549, 0, 0.2944], ["Si", "2a", 0.2475, 0, 0.3697], ["Si", "2a", 0.2467, 0, 0.8731], ["Si", "2a", 0.279, 0, 0.2312], ["Si", "2a", 0.2797, 0, 0.7366], ["Si", "2a", 0.372, 0, 0.3137], ["Si", "2a", 0.3721, 0, 0.8071], ["Si", "2a", 0.4039, 0, 0.6694], ["Si", "2a", 0.497, 0, 0.7498], ["Si", "2a", 0.4976, 0, 0.2463], ["Si", "2a", 0.5304, 0, 0.1109], ["Si", "2a", 0.623, 0, 0.1881], ["Si", "2a", 0.6228, 0, 0.6863], ["Si", "2a", 0.6539, 0, 0.5482], ["Si", "2a", 0.7482, 0, 0.1236], ["Si", "2a", 0.7762, 0, 0.9805], ["Si", "2a", 0.8741, 0, 0.5619], ["Si", "2a", 0.9033, 0, 0.4206], ["Si", "2a", 0.9959, 0, 0.4966]], "relaxed_in": "r²SCAN", "starting_structure": "a calculated one from the Open Quantum Materials Database"}, "ground_state": {"method": "r²SCAN", "program": "our DFT code", "energy_above_hull_meV_per_atom": 7, "magnetic_order": "none"}, "notes_on_the_results": {"notes": ["Charges from +1 to −1 were calculated, in a supercell of 96 atoms whose images lie 11.7 Å apart. There, at one mean-value k-point, away from Γ, VASP relaxed ten defect structures with PBEsol, and then, with r²SCAN, the best at each charge that the defect held. A relaxation stops, often at its first step in the second functional, once it is predicted to gain under 4 meV more in the first or 8 meV in the second, and that gain is counted. One that runs out of steps may have up to 50 meV left. The size correction (after Kumagai and Oba) uses a static permittivity of 12.6 to 12.7 by axis. Of three sites it is on the one that is lowest at a charge of −1, by 0.06 and 0.09 eV in PBEsol. Its other charges were started only there, and on another site its levels may differ. Of the ten sites that Ge has, only three were calculated.", "Aligned by the mean electrostatic potential, HSE06's valence-band top lies 0.22 eV below r²SCAN's, and its conduction-band bottom 0.11 eV above r²SCAN's, whose gap is 0.72 eV with the supercell's settings. Unless it is said below, a deep level stays put while those edges move, so its depth changes by that edge's shift.", "The level (0/−1) is shallow: no deeper state of its hole was found by a search that began in PBEsol, and a hydrogen-like model with a calculated band mass of 0.27 free-electron masses binds it by roughly 0.023 eV.", "At a charge of −1, it has 1 Si at 2.38 Å and 3 Ge at 2.41 Å, where Ge had 1 Si at 2.39 Å and 3 Ge at 2.43 Å.", "These energies put the crystal 7 meV per atom above its competing phases of other formulas, which is within the functional's error, so it is taken as level with them, which narrows the chemical potentials' range or fixes them.", "With the Fermi level less than 0.33 eV below the conduction-band bottom its energy is below zero, so it would form until it had pushed the Fermi level back.", "The remaining notes are on the crystal's structure and ground state.", "At its size, the gap in r²SCAN is typically 20 to 40% too narrow, by our tests, and can be under half the real one."]}, "run_times": {"this_property": ["Our DFT code, r²SCAN single point (32 atoms, 20 k-points): 22 s on 4 vCPUs (AMD EPYC).", "Our DFT code, HSE06 single point with band energies (32 atoms, 20 k-points, bands at 3 k-points): 5.2 min on 32 vCPUs (AMD EPYC).", "Our DFT code, r²SCAN single point with band energies (32 atoms, 48 k-points, bands at 4 k-points): 17 s on 16 vCPUs (AMD EPYC).", "Our DFT code, r²SCAN DFPT Γ-point phonons, permittivity and Born charges with their ground state (32 atoms, 80 k-points, further k-points of its own for the field's response): 23 min on 16 vCPUs (AMD EPYC).", "pydefect, finite-size charge corrections, 9 runs: 2 to 4 s each on 4 vCPUs (AMD EPYC), summing to 26 s.", "Its runs, timed or not, include those on the perfect crystal, and any on an element, but not those behind its hull of competing phases."]}}